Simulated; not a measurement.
{"formula": "Fe4O3F5", "space_group": "Pc", "property": "magnetic ground state among collinear orders", "method": {"name": "r²SCAN+U (U = 2.5 eV on Fe)", "program": "dft", "known_error": "On oxides and halides with a U in our tests, it told rightly whether a magnet has a net moment or is an antiferromagnet in 158 of 184, missed measured ordered moments by 0.3 μB on average, and gave an order to 10 of 11 that really have none. Its competing phases and elements may have used any of our builds. Put on one zero, their energies agreed within 0.13 meV per atom in nine of ten, but about one magnetic run in fifty ended in another state."}, "notes": ["The moments are spins alone, and a site's is that within a sphere whose radius is about 0.4 of its atom's shortest bond.", "A label such as Fe1 counts that element's sites, in the structure's order.", "In our tests on five chlorides and bromides, the gap in r²SCAN with a U was up to 1.5 eV too narrow. We have tested no fluoride, whose gap may be several eV too narrow."], "caution": "Some of these results are doubtful; see the notes after them.", "structure": {"cell": {"a": 5.551, "b": 4.642, "c": 10.514, "beta": 96.69}, "sites": [["Fe", "2a", 0, 0.1926, 0], ["Fe", "2a", 0.2431, 0.2297, 0.7528], ["Fe", "2a", 0.4848, 0.2744, 0.5333], ["Fe", "2a", 0.7424, 0.2659, 0.2698], ["O", "2a", 0.2144, 0.0391, 0.5961], ["O", "2a", 0.5163, 0.4543, 0.7098], ["O", "2a", 0.969, 0.0338, 0.8345], ["F", "2a", 0.0084, 0.4558, 0.1853], ["F", "2a", 0.2599, 0.4401, 0.935], ["F", "2a", 0.4783, 0.0537, 0.3501], ["F", "2a", 0.7164, 0.0636, 0.0903], ["F", "2a", 0.7841, 0.4576, 0.4473]], "relaxed_in": "r²SCAN+U (U = 2.5 eV on Fe)", "starting_structure": "a calculated one from the Materials Project"}, "values": {"magnetic_order": "antiferromagnetic", "kind_of_order_is_decided_in_this_method": true, "net_moment_μB_per_formula_unit": 0.0, "site_moments_μB": {"Fe1": [3.79, -3.79], "Fe2": [3.83, -3.83], "Fe3": [3.45, -3.45], "Fe4": [3.88, -3.88], "O3": [0.14, -0.14], "F2": [0.05, -0.05], "F4": [0.07, -0.07], "F5": [0.03, -0.03]}, "list_of_orders": [{"order": "the ground state's order (spins opposed in none of the Fe2–Fe3 pairs at 2.84 Å, none of the Fe1–Fe2 pairs at 3.08 Å, none of the Fe3–Fe4 pairs at 3.28 Å, none of the Fe1–Fe4 pairs at 3.34 Å, all at 3.45 Å, all of the Fe1–Fe2 pairs at 3.47 Å, all of the Fe2–Fe4 pairs at 3.64 Å and all of the Fe1–Fe3 pairs at 3.83 Å)", "energy_meV_per_magnetic_atom": -152}, {"order": "spins opposed in none of the Fe2–Fe3 pairs at 2.84 Å, all of the Fe1–Fe2 pairs at 3.08 Å, all of the Fe3–Fe4 pairs at 3.28 Å, none of the Fe1–Fe4 pairs at 3.34 Å, none at 3.45 Å, all of the Fe1–Fe2 pairs at 3.47 Å, all of the Fe2–Fe4 pairs at 3.64 Å and all of the Fe1–Fe3 pairs at 3.83 Å", "energy_meV_per_magnetic_atom": -133}, {"order": "spins opposed in none of the Fe2–Fe3 pairs at 2.84 Å, none of the Fe1–Fe2 pairs at 3.08 Å, all of the Fe3–Fe4 pairs at 3.28 Å, none of the Fe1–Fe4 pairs at 3.34 Å, all at 3.45 Å, all of the Fe1–Fe2 pairs at 3.47 Å, all of the Fe2–Fe4 pairs at 3.64 Å and all of the Fe1–Fe3 pairs at 3.83 Å", "energy_meV_per_magnetic_atom": -132}, {"order": "parallel spins", "energy_meV_per_magnetic_atom": 0}]}, "ground_state": {"method": "r²SCAN+U", "program": "dft", "energy_above_hull_meV_per_atom": 60}, "notes_on_the_results": {"notes": ["By their coarse meshes of k-points, the list's energies can be several meV off.", "Another structure of this formula, one from the Materials Project in space group Imm2, lies 23 meV per atom below the crystal.", "Spins are parallel out to 3.34 Å, and opposed in all of the Fe1–Fe4 pairs at 3.41 Å and in all of the Fe1–Fe3 pairs at 3.44 Å. The spins form alternating (101) layers, 2.3 Å apart. The pairs that O bridges at over 140° are Fe–O–Fe at 3.62 Å (144°), all opposed.", "This is the lowest state found from 54 collinear starts. The list's distances and energies, per Fe, are from rougher runs with fewer k-points, on the structure relaxed from parallel spins. With the two compared states relaxed and with the full k-points, this state lies 160 meV per Fe below parallel spins. The list leaves out further states, from −129 up.", "The electrons with a U may settle in several states, and this is the lowest that a search found in this cell."]}}